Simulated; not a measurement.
{"formula": "Sc2Zr3Sb3", "space_group": "P6_3/mcm", "property": "Mössbauer parameters", "of": {"nucleus": "121Sb"}, "method": {"name": "r²SCAN", "program": "dft", "known_error": "In our tests its isomer shifts missed 16 measured ones by 0.5 mm/s on average, and its quadrupole couplings missed 83 measured ones of various elements, three of them Sb's, by 10% in the median."}, "notes": ["The parameters are for atoms at rest. Velocities are for the γ ray of 37.13 keV. The coupling is eQVzz, for the ground level's tabulated quadrupole moment Q of −543 mb (Stone, IAEA, INDC(NDS)-0833, 2021).", "The hyperfine field rests on the calculated magnetic order, leaves out its orbital and dipolar parts, and isn't given as a value. At Sb in Pd₂MnSb it was 15% too large (Phys. Rev. C 13, OSTI 7362589).", "The isomer shift is against InSb, from the density at the nucleus by a straight line that is fitted to the measured shifts of 16 sites. In our tests that line put InSb itself at +0.47 mm/s, and not at zero. How well it ranks similar crystals hasn't been tested.", "Spin–orbit coupling is left out, which can move the gradients at and beside Sb. In our tests it moved some heavy elements' by next to nothing, and Bi's in Bi₂Se₃ by over half.", "The gradients are those of the magnetic state, whose order, uneven filling of the orbitals or slight distortion can give a site a gradient or an asymmetry that the structure's symmetry forbids.", "The remaining notes are on the crystal's structure and ground state.", "r²SCAN can give a metal moments that are too large, or that the real one lacks, and can choose the wrong order."], "caution": "The crystal's structure or ground state is in some doubt; see the notes after the results.", "structure": {"cell": {"a": 8.449, "c": 5.776}, "sites": [["Sc", "4d", "1/3", "2/3", 0], ["Zr", "6g", 0.2461, 0, 0.25], ["Sb", "6g", 0.6087, 0, 0.25]], "relaxed_in": "r²SCAN", "starting_structure": "a calculated one from the Alexandria database"}, "values": {"sites": {"Sb": {"isomer_shift_mm_per_s": 1.97, "quadrupole_coupling_mm_per_s": -4.69, "Vzz_1e21_V_per_m2": 10.7, "asymmetry": 0.73, "Vzz_axis": "along c", "contact_hyperfine_field_T": null}}}, "ground_state": {"method": "r²SCAN", "program": "dft", "energy_above_hull_meV_per_atom": 77, "magnetic_order": "antiferromagnetic", "kind_of_order_is_decided_in_this_method": false}, "notes_on_the_results": {"notes": ["At Sb the calculation gives a contact hyperfine field of zero.", "By Löwdin's projections, Sb's valence shell holds 1.49 s and 3.80 p electrons, of which the p orbital along the axis of Vzz holds 1.22 electrons, and the two across it 1.29 each on average. These counts move charge from anions to cations, so they compare only between sites with like neighbours, and to about 0.03 electron. In our tests an imbalance of under 0.2 electron followed the gradient poorly. In a few test crystals an s electron was worth about −19 mm/s of shift, and a p electron +1.", "The remaining notes are on the crystal's structure and ground state.", "The magnetic order is undecided, since the lowest states are too close to rank with confidence."]}, "run_times": {"this_property": ["r²SCAN single point with electric field gradients, 2 runs (16 atoms, spin-polarised): 31 s (324 k-points) and 2.1 min (704 k-points) on 16 vCPUs.", "r²SCAN single point (16 atoms, 324 k-points, spin-polarised): 40 s on 16 vCPUs (AMD EPYC).", "Together these used 53 vCPU-minutes."]}}